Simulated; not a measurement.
{"formula": "La3Al2O7", "space_group": "I4/mmm", "property": "plasma frequency and Fermi velocity", "method": {"name": "r²SCAN", "program": "The DFT code and BoltzTraP2 26.3.1", "known_error": "In our tests on 28 metals, its plasma frequencies missed the measured ones by 13% in the median and were mostly too high, most of all in the magnets Fe and FeSn, at 1.7 and 2.6 times the measured."}, "notes": ["BoltzTraP2 interpolated the bands from 335 irreducible k-points. The sums over the Fermi surface are at 300 K, without spin–orbit coupling. The plasma frequency is Drude's, unscreened. All electrons are taken to have one mean free path λ, which isn't calculated. Correlations that make electrons heavier are left out."], "values": {"plasma_frequency_eV": 1.88, "rms_fermi_velocity_1e5_m_per_s": 2.87, "resistivity_times_mean_free_path_1e-16_ohm_m2": 47.4, "lowest_plasma_frequency_eV": 0.45, "highest_plasma_frequency_eV": 2.28, "resistivity_times_mean_free_path_along_best_axis_1e-16_ohm_m2": 33.3, "resistivity_times_mean_free_path_along_worst_axis_1e-16_ohm_m2": 300}, "structure": {"cell": {"a": 3.778, "c": 20.148}, "sites": [["La", "2a", 0, 0, 0], ["La", "4e", 0, 0, 0.1865], ["Al", "4e", 0, 0, 0.4053], ["O", "2b", 0, 0, 0.5], ["O", "4e", 0, 0, 0.3077], ["O", "8g", 0, 0.5, 0.0941]], "relaxed_in": "r²SCAN", "starting_structure": "a calculated one from the Alexandria database"}, "ground_state": {"method": "r²SCAN", "program": "dft", "energy_above_hull_meV_per_atom": 63, "magnetic_order": "none"}, "notes_on_the_results": {"notes": ["The plasma frequency is 2.28 eV in the ab plane and 0.45 along c, with a root mean square of 1.88. On their own k-mesh, these sums have 0.20 states per eV and atom at the Fermi level.", "The resistivity times λ is 33.3 × 10⁻¹⁶ Ω m² in the ab plane and 300 along c, with a harmonic mean of 47.4."]}, "run_times": {"this_property": ["r²SCAN single point with band energies (12 atoms, 324 k-points, bands at 65 k-points): 15 s on 4 vCPUs (AMD EPYC).", "r²SCAN single point with band energies, 4 runs (12 atoms, 324 k-points): from 10 s (bands at 157 k-points) to 16 s (bands at 320 k-points) on 16 vCPUs (AMD EPYC), summing to 53 s.", "BoltzTraP2, band interpolation and Boltzmann transport, 3 runs (12 atoms, 3 bands): from 3 s (65 irreducible k-points) to 4 s (335 irreducible k-points) on 4 vCPUs (AMD EPYC), summing to 11 s.", "Together these used 16 vCPU-minutes."]}}